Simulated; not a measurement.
{"formula": "NaIn2GaF6", "space_group": "Fm-3m", "property": "band gap", "method": {"name": "HSE06, without phonons or spin–orbit coupling, but for the values that name the coupling", "program": "dft"}, "values": {"band_gap_eV": 4.08, "gap_type": "direct", "valence_top_at": "X", "conduction_bottom_at": "X", "least_direct_gap_eV": 4.08, "band_gap_with_spin_orbit_eV": 4.06}, "structure": {"cell": {"a": 8.396}, "sites": [["Na", "4a", 0, 0, 0], ["In", "8c", 0.25, 0.25, 0.25], ["Ga", "4b", 0.5, 0.5, 0.5], ["F", "24e", 0.2731, 0, 0]], "relaxed_in": "r²SCAN", "starting_structure": "a calculated one from the Alexandria database"}, "ground_state": {"method": "r²SCAN", "program": "dft", "energy_above_hull_meV_per_atom": 35, "band_gap_eV": 3.47, "magnetic_order": "none"}, "notes_on_the_results": {"notes": ["The gap with spin–orbit coupling is HSE06's, less the 0.02 eV that the coupling takes from the gap in r²SCAN on this structure."], "on_the_method": {"known_error": "In our tests on ten ionic halides to which it gave 4 to 6 eV, HSE06 was 1.1 to 2.6 eV narrower than the measured band gap."}}, "run_times": {"this_property": ["HSE06 single point (10 atoms, 4×4×4 k-mesh): 15 s on 16 vCPUs (Intel Xeon).", "r²SCAN+SOC single point with band energies (10 atoms, 4×4×4 k-mesh, with a search for the band edges over many further k-points): 8 s on 16 vCPUs (Intel Xeon).", "Together these used 6.1 vCPU-minutes.", "Of these, the runs added for a study of the band edges with spin–orbit coupling (methods run: r²SCAN+SOC) used 2.1 vCPU-minutes.", "A calculation may also rest on runs that weren't added for it."]}}